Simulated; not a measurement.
{"formula": "LaScMgZn", "space_group": "P4mm", "property": "magnetic moments under pressure", "method": {"name": "r²SCAN, from cells of slightly less and more volume with the shape and atoms relaxed, at 0 K", "program": "dft", "known_error": "In our tests of r²SCAN on three strongly magnetic metals, the net moment's fall with pressure was within 12% of the measured one in two of them, but three times too small in YFe₂, and in 29 crystals whose d ln m/d ln V was 1 or more, another meta-GGA found no magnetic order in half, and typically differed by a factor of two in the rest."}, "caution": "The crystal's structure or ground state is in some doubt; see the notes after the results.", "structure": {"cell": {"a": 3.548, "c": 7.841}, "sites": [["La", "1a", 0, 0, 0], ["Sc", "1a", 0, 0, 0.4424], ["Mg", "1b", 0.5, 0.5, 0.6853], ["Zn", "1b", 0.5, 0.5, 0.2716]], "relaxed_in": "r²SCAN", "starting_structure": "a calculated one from the Alexandria database"}, "values": {"log_moment_slope_with_log_volume": 4.33, "hydrostatic_bulk_modulus_GPa": 48.0}, "ground_state": {"method": "r²SCAN", "program": "dft", "energy_above_hull_meV_per_atom": 60, "magnetic_order": "ferromagnetic", "kind_of_order_is_decided_in_this_method": false}, "notes_on_the_results": {"notes": ["With 2% less and more volume (steps of 0.02 in ln V), and the shape and atoms relaxed, in the same magnetic order, the pressure changes by +0.99 and −0.93 GPa, which is a bulk modulus of 48.0 GPa. Each 1% of volume changes a by 0.35% and c by 0.31%.", "The integral of the spin density's size, which is 0.15 μB per atom, changes by −9.52% when squeezed and by +7.80% when stretched, so d ln m/d ln V is 4.33. The net moment changes by −0.015 and +0.013 μB per formula unit.", "The remaining notes are on the crystal's structure and ground state.", "The magnetic order is undecided, since a rougher run with opposed spins, which are slight within the atomic spheres, ended near or below parallel spins and wasn't followed up. DFT often gives a metal weak moments that the real one lacks, so this one's may not be real."]}, "run_times": {"this_property": ["r²SCAN relaxation in a fixed cell, 7 runs (4 atoms, 2,028 k-points, spin-polarised): from 17 s (1 step) to 3.4 min (4 steps) on 16 vCPUs, summing to 6.3 min."]}}